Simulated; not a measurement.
{"series": "Al0.75Sc0.25N with 2 X on cation sites and 2 O on anion sites, in a cell of 48 formula units, stress-free", "what_changes": "the element X", "about": "These values are gathered from the members' own records, and the series may have further members that aren't given here. A pair of members is compared in the methods that have both. The methods disagree on it if two put it in opposite orders, each by more than any stated margin, and it's otherwise too close to tell if one is within that margin. Signs are counted likewise. A percentage is null where the mean size is within the margin. Agreement between methods doesn't show that they're right.", "quantities": [{"quantity": "the rock salt phase's energy over the wurtzite phase's, in meV per formula unit", "methods_and_checks": ["DFT, from structures that the learned potential PET-MAD proposed. Each semilocal functional has its own relaxations, and any other method is a single point on those of r²SCAN+rVV10. Rock salt's cations are always quasi-random. The nearest checks against measurements follow, for r²SCAN+rVV10. The dopant's share past which rock salt is lower than wurtzite, against where it first appears in films: 33% off on 4 values (mark 25%). This missed our marks. It's 49% against 35 to 40% in AlScN, 37% against 58% in ZnMgO, and 19% against 30% in AlCrN."], "members": [{"member": "Mg", "r²SCAN+rVV10": 144.7, "r²SCAN": 188.9, "PBEsol": 66.6, "LDA": 44.1, "HSE06": 151.1}, {"member": "Ca", "r²SCAN+rVV10": 184.6, "r²SCAN": 228.8, "PBEsol": 102.8, "LDA": 81.8, "HSE06": 192.5}, {"member": "Zn", "r²SCAN+rVV10": 178.1, "r²SCAN": 223.0, "PBEsol": 99.2, "LDA": 78.2, "HSE06": 185.3}, {"member": "Be", "r²SCAN+rVV10": 172.6, "r²SCAN": 216.0, "PBEsol": 91.5, "LDA": 70.4, "HSE06": 177.6}], "agreement": {"margin": 2.0, "all methods": {"on_each_member's_sign": {"agree": 4, "disagree": 0}, "on_each_pair's_order": {"agree": 6, "disagree": 0}}, "r²SCAN against r²SCAN+rVV10": {"on_each_member's_sign": {"agree": 4, "disagree": 0}, "on_each_pair's_order": {"agree": 6, "disagree": 0}, "mean_difference": 44.2, "mean_absolute_difference_as_percent_of_the_mean_size": 26.0, "mean_absolute_difference_in_changes_between_members_as_percent_of_their_mean_size": 3.6}, "PBEsol against r²SCAN+rVV10": {"on_each_member's_sign": {"agree": 4, "disagree": 0}, "on_each_pair's_order": {"agree": 6, "disagree": 0}, "mean_difference": -80.0, "mean_absolute_difference_as_percent_of_the_mean_size": 47.0, "mean_absolute_difference_in_changes_between_members_as_percent_of_their_mean_size": 10.6}, "LDA against r²SCAN+rVV10": {"on_each_member's_sign": {"agree": 4, "disagree": 0}, "on_each_pair's_order": {"agree": 6, "disagree": 0}, "mean_difference": -101.0, "mean_absolute_difference_as_percent_of_the_mean_size": 59.6, "mean_absolute_difference_in_changes_between_members_as_percent_of_their_mean_size": 8.2}, "HSE06 against r²SCAN+rVV10": {"on_each_member's_sign": {"agree": 4, "disagree": 0}, "on_each_pair's_order": {"agree": 6, "disagree": 0}, "mean_difference": 6.63, "mean_absolute_difference_as_percent_of_the_mean_size": 3.9, "mean_absolute_difference_in_changes_between_members_as_percent_of_their_mean_size": 7.6}}}, {"quantity": "the wurtzite phase's gap, in eV", "methods_and_checks": ["DFT, from structures that the learned potential PET-MAD proposed. Each semilocal functional has its own relaxations, and any other method is a single point on those of r²SCAN+rVV10. The gap counts a defect's level. The nearest checks against measurements follow. The HSE06 gap, against AlScN, AlBN, AlYN and ZnMgO films: 12% off on 13 values (mark 10%); the changes are 39% off; 7 of 8 go the right way. This missed our marks."], "members": [{"member": "Mg", "r²SCAN+rVV10": 3.57, "r²SCAN": 3.59, "PBEsol": 3.11, "LDA": 3.07, "HSE06": 4.49}, {"member": "Ca", "r²SCAN+rVV10": 3.5, "r²SCAN": 3.52, "PBEsol": 3.06, "LDA": 3.04, "HSE06": 4.41}, {"member": "Zn", "r²SCAN+rVV10": 3.54, "r²SCAN": 3.57, "PBEsol": 3.12, "LDA": 3.08, "HSE06": 4.49}, {"member": "Be", "r²SCAN+rVV10": 3.88, "r²SCAN": 3.91, "PBEsol": 3.38, "LDA": 3.35, "HSE06": 4.77}], "agreement": {"margin": 0.03, "all methods": {"on_each_member's_sign": {"agree": 4, "disagree": 0}, "on_each_pair's_order": {"agree": 4, "disagree": 0, "too_close_to_tell": 2}}, "r²SCAN against r²SCAN+rVV10": {"on_each_member's_sign": {"agree": 4, "disagree": 0}, "on_each_pair's_order": {"agree": 5, "disagree": 0, "too_close_to_tell": 1}, "mean_difference": 0.025, "mean_absolute_difference_as_percent_of_the_mean_size": 0.7, "mean_absolute_difference_in_changes_between_members_as_percent_of_their_mean_size": 3.4}, "PBEsol against r²SCAN+rVV10": {"on_each_member's_sign": {"agree": 4, "disagree": 0}, "on_each_pair's_order": {"agree": 5, "disagree": 0, "too_close_to_tell": 1}, "mean_difference": -0.455, "mean_absolute_difference_as_percent_of_the_mean_size": 12.6, "mean_absolute_difference_in_changes_between_members_as_percent_of_their_mean_size": 22.2}, "LDA against r²SCAN+rVV10": {"on_each_member's_sign": {"agree": 4, "disagree": 0}, "on_each_pair's_order": {"agree": 4, "disagree": 0, "too_close_to_tell": 2}, "mean_difference": -0.487, "mean_absolute_difference_as_percent_of_the_mean_size": 13.5, "mean_absolute_difference_in_changes_between_members_as_percent_of_their_mean_size": 21.4}, "HSE06 against r²SCAN+rVV10": {"on_each_member's_sign": {"agree": 4, "disagree": 0}, "on_each_pair's_order": {"agree": 5, "disagree": 0, "too_close_to_tell": 1}, "mean_difference": 0.918, "mean_absolute_difference_as_percent_of_the_mean_size": 25.3, "mean_absolute_difference_in_changes_between_members_as_percent_of_their_mean_size": 16.2}}}, {"quantity": "the barrier to uniform reversal by the layered hexagonal structure, in meV per formula unit", "methods_and_checks": ["DFT, from structures that the learned potential PET-MAD proposed. Each semilocal functional has its own relaxations, and any other method is a single point on those of r²SCAN+rVV10. A barrier is its top over the starting state, so it leaves out the larger climb from any lower structure on the way. Barriers have no measured values. The nearest checks against measurements follow, for r²SCAN+rVV10. The steepest slope of a uniform reversal's energy against its polarisation, in stress-free cells, against alloy films' coercive fields: 4.0 times as large on 9 values (mark 50%). This missed our marks. In clamped AlScN it's 6 times. Films switch by nuclei and moving walls. That slope's relative changes, against those of coercive fields: the changes are 39% off; 12 of 14 go the right way. This met our marks."], "members": [{"member": "Mg", "r²SCAN+rVV10": 112.9, "r²SCAN": 122.2, "PBEsol": 81.8, "LDA": 75.8, "HSE06": 111.8}, {"member": "Ca", "r²SCAN+rVV10": 126.1, "r²SCAN": 135.8, "PBEsol": 90.2, "LDA": 83.9, "HSE06": 124.0}, {"member": "Zn", "r²SCAN+rVV10": 132.5, "r²SCAN": 142.3, "PBEsol": 99.5, "LDA": 93.8, "HSE06": 131.3}, {"member": "Be", "r²SCAN+rVV10": 123.4, "r²SCAN": 133.9, "PBEsol": 88.5, "LDA": 81.6, "HSE06": 122.9}], "agreement": {"margin": 2.0, "all methods": {"on_each_member's_sign": {"agree": 4, "disagree": 0}, "on_each_pair's_order": {"agree": 5, "disagree": 0, "too_close_to_tell": 1}}, "r²SCAN against r²SCAN+rVV10": {"on_each_member's_sign": {"agree": 4, "disagree": 0}, "on_each_pair's_order": {"agree": 5, "disagree": 0, "too_close_to_tell": 1}, "mean_difference": 9.83, "mean_absolute_difference_as_percent_of_the_mean_size": 7.9, "mean_absolute_difference_in_changes_between_members_as_percent_of_their_mean_size": 6.0}, "PBEsol against r²SCAN+rVV10": {"on_each_member's_sign": {"agree": 4, "disagree": 0}, "on_each_pair's_order": {"agree": 5, "disagree": 0, "too_close_to_tell": 1}, "mean_difference": -33.7, "mean_absolute_difference_as_percent_of_the_mean_size": 27.3, "mean_absolute_difference_in_changes_between_members_as_percent_of_their_mean_size": 26.5}, "LDA against r²SCAN+rVV10": {"on_each_member's_sign": {"agree": 4, "disagree": 0}, "on_each_pair's_order": {"agree": 6, "disagree": 0}, "mean_difference": -40.0, "mean_absolute_difference_as_percent_of_the_mean_size": 32.3, "mean_absolute_difference_in_changes_between_members_as_percent_of_their_mean_size": 29.9}, "HSE06 against r²SCAN+rVV10": {"on_each_member's_sign": {"agree": 4, "disagree": 0}, "on_each_pair's_order": {"agree": 5, "disagree": 0, "too_close_to_tell": 1}, "mean_difference": -1.22, "mean_absolute_difference_as_percent_of_the_mean_size": 1.0, "mean_absolute_difference_in_changes_between_members_as_percent_of_their_mean_size": 8.0}}}, {"quantity": "the barrier on the lowest free path found, in meV per formula unit", "methods_and_checks": ["DFT, from structures that the learned potential PET-MAD proposed. Each semilocal functional has its own relaxations, and any other method is a single point on those of r²SCAN+rVV10. A barrier is its top over the starting state, so it leaves out the larger climb from any lower structure on the way. On a free path the rows of atoms needn't reverse in step, so its barrier depends on the cell's size. The main method is r²SCAN+rVV10. The other methods have only the saddle that is highest in the main one. Barriers have no measured values. The nearest checks against measurements follow, for r²SCAN+rVV10. The steepest slope of a uniform reversal's energy against its polarisation, in stress-free cells, against alloy films' coercive fields: 4.0 times as large on 9 values (mark 50%). This missed our marks. In clamped AlScN it's 6 times. Films switch by nuclei and moving walls. That slope's relative changes, against those of coercive fields: the changes are 39% off; 12 of 14 go the right way. This met our marks."], "members": [{"member": "Mg", "r²SCAN+rVV10": 73.0, "r²SCAN": 71.3, "PBEsol": 68.7, "LDA": 70.2, "HSE06": 70.3}, {"member": "Ca", "r²SCAN+rVV10": 69.9, "r²SCAN": 68.1, "PBEsol": 65.4, "LDA": 67.3, "HSE06": 66.7}, {"member": "Zn", "r²SCAN+rVV10": 76.5, "r²SCAN": 74.4, "PBEsol": 72.6, "LDA": 74.3, "HSE06": 73.0}, {"member": "Be", "r²SCAN+rVV10": 65.4, "r²SCAN": 63.8, "PBEsol": 61.9, "LDA": 62.8, "HSE06": 63.0}], "agreement": {"margin": 2.0, "all methods": {"on_each_member's_sign": {"agree": 4, "disagree": 0}, "on_each_pair's_order": {"agree": 6, "disagree": 0}}, "r²SCAN against r²SCAN+rVV10": {"on_each_member's_sign": {"agree": 4, "disagree": 0}, "on_each_pair's_order": {"agree": 6, "disagree": 0}, "mean_difference": -1.8, "mean_absolute_difference_as_percent_of_the_mean_size": 2.5, "mean_absolute_difference_in_changes_between_members_as_percent_of_their_mean_size": 4.4}, "PBEsol against r²SCAN+rVV10": {"on_each_member's_sign": {"agree": 4, "disagree": 0}, "on_each_pair's_order": {"agree": 6, "disagree": 0}, "mean_difference": -4.05, "mean_absolute_difference_as_percent_of_the_mean_size": 5.7, "mean_absolute_difference_in_changes_between_members_as_percent_of_their_mean_size": 9.3}, "LDA against r²SCAN+rVV10": {"on_each_member's_sign": {"agree": 4, "disagree": 0}, "on_each_pair's_order": {"agree": 6, "disagree": 0}, "mean_difference": -2.55, "mean_absolute_difference_as_percent_of_the_mean_size": 3.6, "mean_absolute_difference_in_changes_between_members_as_percent_of_their_mean_size": 4.9}, "HSE06 against r²SCAN+rVV10": {"on_each_member's_sign": {"agree": 4, "disagree": 0}, "on_each_pair's_order": {"agree": 6, "disagree": 0}, "mean_difference": -2.95, "mean_absolute_difference_as_percent_of_the_mean_size": 4.1, "mean_absolute_difference_in_changes_between_members_as_percent_of_their_mean_size": 10.4}}}, {"quantity": "the polarisation that reverses by the layered hexagonal structure, in μC/cm²", "methods_and_checks": ["DFT, from structures that the learned potential PET-MAD proposed. Each semilocal functional has its own relaxations, and any other method is a single point on those of r²SCAN+rVV10. The nearest checks against measurements follow, for r²SCAN+rVV10. The polarisation, against the remanent one of AlScN, AlBN, AlYN, AlGdN, GaScN and ZnMgO films: 7% off on 15 values (mark 10%); the changes are 37% off; 6 of 6 go the right way. This met our marks."], "members": [{"member": "Mg", "r²SCAN+rVV10": 114.1, "r²SCAN": 114.4, "PBEsol": 112.7, "LDA": 113.6}, {"member": "Ca", "r²SCAN+rVV10": 111.0, "r²SCAN": 111.4, "PBEsol": 109.4, "LDA": 110.1}, {"member": "Zn", "r²SCAN+rVV10": 116.2, "r²SCAN": 116.5, "PBEsol": 115.2, "LDA": 116.2}, {"member": "Be", "r²SCAN+rVV10": 114.9, "r²SCAN": 115.3, "PBEsol": 113.4, "LDA": 114.2}], "agreement": {"margin": 0.3, "all methods": {"on_each_member's_sign": {"agree": 4, "disagree": 0}, "on_each_pair's_order": {"agree": 6, "disagree": 0}}, "r²SCAN against r²SCAN+rVV10": {"on_each_member's_sign": {"agree": 4, "disagree": 0}, "on_each_pair's_order": {"agree": 6, "disagree": 0}, "mean_difference": 0.35, "mean_absolute_difference_as_percent_of_the_mean_size": 0.3, "mean_absolute_difference_in_changes_between_members_as_percent_of_their_mean_size": 2.4}, "PBEsol against r²SCAN+rVV10": {"on_each_member's_sign": {"agree": 4, "disagree": 0}, "on_each_pair's_order": {"agree": 6, "disagree": 0}, "mean_difference": -1.37, "mean_absolute_difference_as_percent_of_the_mean_size": 1.2, "mean_absolute_difference_in_changes_between_members_as_percent_of_their_mean_size": 11.6}, "LDA against r²SCAN+rVV10": {"on_each_member's_sign": {"agree": 4, "disagree": 0}, "on_each_pair's_order": {"agree": 6, "disagree": 0}, "mean_difference": -0.525, "mean_absolute_difference_as_percent_of_the_mean_size": 0.5, "mean_absolute_difference_in_changes_between_members_as_percent_of_their_mean_size": 17.7}}}]}